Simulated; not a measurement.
{"formula": "Y2PdAu3Ga4", "space_group": "P-4m2", "property": "orbital make-up of the electronic states", "method": {"name": "r²SCAN, with Löwdin's projections of the states", "program": "our DFT code", "known_error": "In our tests on 61 crystals, our DFT code and VASP agreed within 0.05 eV on a centre and 1 point on a share nine times in ten, but another choice of orbitals often changes a share by 10 to 60% of itself, and typically moves a centre by 0.1 eV, or by 0.3 for an early metal's d and 0.7 for a metal's p."}, "notes": ["Our DFT code projects the states on free atoms' orbitals, made orthogonal by Löwdin's method, and our own script averages over energy, so counts and shares are approximate.", "A shell's centre is the mean energy of the middle 80% of its filled states, over all its element's atoms, and its marks are the means around their 10% and 90% points. Its count includes its share of the bonds, so a formally empty shell has one too.", "Energies are from the Fermi level, and states are counted down to −12 eV, or −17 for Y 4d, Ga 4s and Ga 4p. A shell may have gaps between its marks, so its centre is a mean and needn't be a level. Weight in a distant band can pull a mark far out, and the centre too.", "Densities of states are of both spins, and are converged to about 5%, except beside narrow peaks and in dips. Those at the Fermi level are averaged over about 0.1 eV, so beside a steep edge they take in its tail.", "The rest of the states lies in shells that aren't named, such as most elements' outer s, or in no orbital, as between the atoms. Most metals' empty p shells aren't projected on, so their neighbours' counts and shares take in part of that weight.", "The d shell of Y is wide enough to take in part of the neighbours' states, so its weight in the filled states and at the Fermi level can be too high.", "These states are calculated without spin–orbit coupling, which would split Au 5d."], "structure": {"cell": {"a": 4.232, "c": 10.736}, "sites": [["Y", "2g", 0, 0.5, 0.2464], ["Pd", "1a", 0, 0, 0], ["Au", "1b", 0.5, 0.5, 0], ["Au", "2g", 0, 0.5, 0.6395], ["Ga", "1c", 0.5, 0.5, 0.5], ["Ga", "1d", 0, 0, 0.5], ["Ga", "2g", 0, 0.5, 0.8702]], "relaxed_in": "r²SCAN", "starting_structure": "a calculated one from the Alexandria database"}, "values": {"filled_shells": {"Y 4d": {"electrons_per_atom": 2.0, "centre_eV": -2.45, "lower_mark_eV": -7.1, "upper_mark_eV": -0.3}, "Pd 4d": {"electrons_per_atom": 9.3, "centre_eV": -3.28, "lower_mark_eV": -5.0, "upper_mark_eV": -1.9}, "Au 5d": {"electrons_per_atom": 9.5, "centre_eV": -5.51, "lower_mark_eV": -6.6, "upper_mark_eV": -4.0}, "Ga 4s": {"electrons_per_atom": 1.2, "centre_eV": -6.93, "lower_mark_eV": -9.6, "upper_mark_eV": -2.0}, "Ga 4p": {"electrons_per_atom": 2.4, "centre_eV": -3.35, "lower_mark_eV": -7.2, "upper_mark_eV": -0.5}}, "states_at_the_fermi_level_per_eV_per_atom": 0.46, "mean_states_per_eV_per_atom_in_ranges_from_the_fermi_level": {"−1.5 to 0 eV": 0.46, "−0.3 to 0 eV": 0.44, "0 to 0.3 eV": 0.45, "0 to 1.5 eV": 0.37}, "shares_at_the_fermi_level_percent": {"Y 4d": 37, "Ga 4p": 36, "Au 5d": 8, "Pd 4d": 7, "Ga 4s": 4, "the rest": 8}, "states_at_the_fermi_level_per_eV_per_atom_of_its_element": {"Y 4d": 0.86, "Pd 4d": 0.33, "Au 5d": 0.12, "Ga 4s": 0.041, "Ga 4p": 0.42}}, "ground_state": {"method": "r²SCAN", "program": "our DFT code", "energy_above_hull_meV_per_atom": 23, "magnetic_order": "none"}, "notes_on_the_results": {"notes": ["Within 1.5 eV of the Fermi level the density of states, per eV and atom and averaged over about 0.1 eV, is highest (0.60) at −0.75 eV. Within 1.5 eV of the Fermi level it is lowest (0.30) at the upper end of that range."]}, "run_times": {"this_property": ["Our DFT code, r²SCAN single point with density of states (10 atoms, 324 k-points, 1,536-point k-mesh for the density of states): 38 s on 16 vCPUs (AMD EPYC)."]}}